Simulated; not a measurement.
{"formula": "YbRe3O12", "space_group": "P6_3/m", "property": "effective masses", "method": {"name": "r²SCAN without spin–orbit coupling or phonons, as the bare bands' conductivity masses, averaged over each edge's carriers at 300 K", "program": "The DFT code and BoltzTraP2 26.3.1"}, "notes": ["A carrier's mass is the harmonic mean over directions.", "The distance to the next band is the least at one k-point, among the states within 0.1 eV of the edge.", "The masses are averaged over magnetic domains.", "A density-of-states mass is that of one band with both spins which would hold as many carriers.", "Spin–orbit coupling on its heavy atoms can change the masses markedly.", "The moments are held in their order, which a real crystal may have lost at 300 K. Another order, even of nearly the same energy, can halve or double a heavy mass.", "Values are capped at 50 mₑ. A heavier mass is only rough, and the interpolation's noise can make it far too light.", "The remaining notes are on the crystal's structure and ground state.", "r²SCAN binds trivalent Yb too weakly, by about 0.6 eV for each Yb atom beyond its usual error, and divalent YbCl₂ by 0.4, in our tests against measurement. It also puts Yb's filled 4f levels too high, which narrows the gap of a compound of divalent Yb or closes it.", "Beside the open 4f shell of trivalent Ce, Eu or Yb, the gap in r²SCAN usually opens at the 4f levels, and was 4 to 8 times too narrow in our tests on five oxides.", "With spin–orbit coupling a gap in r²SCAN is usually too narrow, so it needn't be nearer the real one than the gap without.", "r²SCAN can choose the wrong magnetic order, or give one to a crystal that really has none."], "caution": "Some of these results are doubtful; see the notes after them.", "values": {"electron_mass_mₑ": "over 50", "electron_masses_by_direction_mₑ": {"in the ab plane": "over 50", "along c": 26}, "electron_density_of_states_mass_mₑ": 12, "effective_density_of_conduction_states_at_300_K_per_cm3": 1e+21, "conduction_bottom_at": "M", "distance_to_the_next_conduction_band_of_its_spin_eV": 0.0, "distance_to_the_conduction_bottom_of_the_other_spin_eV": 3.3, "hole_mass_mₑ": 14, "hole_masses_by_direction_mₑ": {"in the ab plane": 22, "along c": 8.0}, "hole_density_of_states_mass_mₑ": 12, "effective_density_of_valence_states_at_300_K_per_cm3": 1e+21, "valence_top_at": "Γ", "distance_to_the_next_valence_band_of_its_spin_eV": 0.0, "distance_to_the_valence_top_of_the_other_spin_eV": 0.03}, "structure": {"cell": {"a": 9.995, "c": 6.041}, "sites": [["Yb", "2c", "1/3", "2/3", 0.25], ["Re", "6h", 0.3969, 0.0922, 0.25], ["O", "6h", 0.1073, 0.4008, 0.25], ["O", "6h", 0.2754, 0.165, 0.25], ["O", "12i", 0.1576, 0.6427, 0.5169]], "relaxed_in": "r²SCAN", "starting_structure": "a calculated one from the Materials Project"}, "ground_state": {"method": "r²SCAN", "program": "dft", "energy_above_hull_meV_per_atom": 0, "magnetic_order": "ferromagnetic", "kind_of_order_is_decided_in_this_method": false}, "notes_on_the_results": {"notes": ["Electrons, whose edge lies at M: 150 mₑ in the ab plane and 25.9 along c, with a harmonic mean of 57. Their density-of-states mass, that of one band with both spins which would hold as many carriers as all their valleys do, is 11.8 mₑ. At the edge's own wavevector, the next band of its spin lies 0.05 eV higher. Among the states within 0.1 eV of the edge, that vertical distance falls to zero. The other spin's edge lies about 3.30 eV higher.", "The gap of these bands, 0.92 eV, is well under HSE06's, 4.50, so their edges may be other states than the real ones, or have other shapes.", "The interpolation failed our checks on a uniform k-mesh of 120 points, so these masses are from one of 288, with any finer points near the band edges.", "The remaining notes are on the crystal's structure and ground state.", "The magnetic order is undecided, since the lowest states are too close to rank with confidence.", "A distortion to a lower symmetry shifts atoms by up to 0.02 Å, which is averaged out in the structure that is given.", "The ground state's band edges weren't searched for again with spin–orbit coupling, so its gap with that may be too wide."], "on_the_method": {"known_error": "We have no test on magnets or on bands as narrow as its electrons' and holes', whose masses depend strongly on the functional, and whose real carriers often hop as small polarons."}}, "run_times": {"this_property": ["r²SCAN single point with band energies, 20 runs (32 atoms, 80 k-points, spin-polarised): from 48 s (bands at 1 k-point) to 3.0 min (bands at 160 k-points) on 16 vCPUs, summing to 40 min.", "BoltzTraP2, band interpolation and Boltzmann transport, 2 runs (32 atoms, 37 bands): 7 s (160 irreducible k-points) and 21 s (1,396 irreducible k-points) on 4 vCPUs (AMD EPYC).", "Together these used 11 vCPU-hours."]}}